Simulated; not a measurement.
{"material": "amorphous C₃₅B₃₀N₁₉Si₁₆ at 2.620 g/cm³", "nominal_atomic_percent": {"B": 30.0, "C": 35.0, "N": 19.0, "Si": 16.0}, "how_its_cells_were_made": "Learned potentials (NEPs) cooled 6 melts of about 100 atoms (starting temperature 3800 to 4500 K) at 8.4 to 160 K/ps, at the stated density. Of several coolings of each, the amorphous one of lowest energy was annealed by the learned potential PET-MAD. The amorphous ones were 6 from NEP89. VASP, in r²SCAN+rVV10 without spin, then relaxed each glass's atoms at 0 K. Springs hindered gas molecules from forming while it was hot. The density is an input. So fast a quench leaves far more dangling bonds than a real film has, and the composition may really crystallise or unmix.", "cell": "Number 6 of 6. One cell's values scatter about the glass's.", "atoms_in_the_cell": {"B": 31, "C": 36, "N": 19, "Si": 16}, "structure": {"method": "A learned potential's quench, last relaxed in r²SCAN+rVV10 by our DFT code.", "cubic_cell_side_angstrom": 9.796, "positions_angstrom": {"B": [[5.81, 3.16, 0.3], [2.25, 3.57, 2.5], [5.9, 6.56, 0.71], [3.55, 1.37, 6.52], [1.92, 7.56, 1.11], [3.66, 2.72, 4.31], [1.02, 0.61, 3.71], [7.46, 5.26, 2.52], [8.06, 6.11, 8.73], [3.54, 4.41, 0.59], [8.02, 5.86, 4.24], [1.58, 1.53, 7.94], [9.45, 2.32, 2.74], [8.93, 9.51, 2.22], [6.18, 5.75, 6.1], [1.51, 5.85, 1.56], [9.08, 3.42, 3.87], [9.75, 5.14, 5.15], [2.85, 8.85, 8.03], [4.65, 8.93, 3.6], [1.24, 9.7, 6.09], [5.45, 0.83, 1.13], [4.88, 8.92, 9.28], [1.1, 9.02, 1.71], [7.86, 1.85, 0.99], [4.31, 2.82, 2.26], [6.57, 8.78, 1.32], [4.74, 9.16, 6.59], [8.15, 4.04, 9.71], [8.02, 8.9, 7.8], [9.02, 8.51, 9.61]], "C": [[1.95, 8.74, 9.23], [6.03, 6.05, 2.22], [8.81, 5.62, 1.68], [4.43, 8.33, 7.89], [2.26, 0.29, 1.68], [1.92, 1.34, 2.66], [8.11, 8.52, 1.32], [1.74, 5.47, 8.91], [2.37, 0.35, 7.14], [2.75, 6.35, 7.02], [4.93, 3.43, 3.54], [8.4, 5.13, 7.46], [9.24, 5.63, 6.52], [3.06, 2.22, 3.03], [0.79, 8.54, 0.21], [8.5, 1.18, 2.26], [2.64, 8.67, 1.98], [9.05, 5.34, 0.25], [5.96, 4.16, 6.14], [8.82, 2.66, 0.0], [0.16, 5.88, 2.47], [4.85, 8.46, 5.14], [3.09, 2.76, 5.82], [3.7, 5.4, 7.69], [5.63, 9.73, 2.46], [6.64, 4.24, 9.32], [7.81, 4.33, 3.75], [1.61, 6.38, 7.8], [0.79, 5.05, 0.15], [6.44, 5.82, 9.19], [2.84, 4.92, 1.98], [3.07, 4.99, 8.98], [1.06, 2.64, 2.1], [3.19, 8.4, 3.25], [9.71, 6.18, 3.95], [5.65, 8.03, 0.44]], "N": [[8.69, 0.0, 8.67], [4.87, 0.84, 6.61], [7.18, 9.19, 6.67], [2.43, 7.78, 4.17], [6.88, 1.62, 4.75], [0.45, 2.18, 7.32], [6.42, 1.91, 0.79], [0.25, 3.72, 4.9], [0.36, 9.14, 3.08], [7.54, 8.67, 3.98], [8.58, 7.58, 8.37], [7.42, 2.09, 7.41], [1.95, 1.97, 9.24], [0.97, 0.92, 5.07], [4.55, 0.46, 0.0], [3.97, 5.54, 4.81], [4.5, 3.34, 0.86], [7.06, 6.46, 5.25], [0.56, 8.4, 5.95]], "Si": [[4.46, 5.21, 3.13], [7.46, 7.33, 2.76], [4.1, 4.32, 6.17], [1.15, 2.56, 5.75], [0.81, 3.07, 0.33], [6.7, 8.12, 5.36], [8.83, 1.68, 8.26], [6.45, 3.35, 4.5], [7.1, 0.52, 3.44], [0.64, 7.81, 4.3], [3.51, 7.06, 5.4], [0.11, 7.19, 7.17], [5.22, 6.5, 7.83], [2.85, 0.64, 0.05], [7.1, 3.78, 7.53], [6.58, 1.06, 6.36]]}}, "density": {"method": "It's an input.", "g_per_cm3": 2.62}, "pressure": {"method": "The static pressure at that density, in r²SCAN+rVV10 by our DFT code.", "known_error": "It was within 1.5 GPa of VASP's in 19 films. It depends on the quench, and isn't a prediction of a deposited film's stress.", "gpa": -1.6}, "thermal_conductivity": {"method": "Calculated by the harmonic theory of Allen and Feldman, in r²SCAN+rVV10 without spin, by our plane-wave PAW DFT code. That relaxed the cell's atoms again at its volume, to 0.003 eV/Å, and found its force constants by perturbation theory, at 500 eV and the k-point (¼, ¼, ¼). They were interpolated to 4×4×4 wavevectors. The long-ranged forces of the Born charges are left out in this cell, where the filled and empty levels at that k-point, which may be a defect's, lie within 0.5 eV, and the levels there are smeared by 0.05 eV. A mode's diffusivity sums its couplings to the others by the heat flux, and we gave that sum's delta function a Gaussian's standard deviation of 2.1 meV, which is four spacings of the lower half of the modes. The modes have Bose–Einstein statistics, and the structure is frozen at every temperature. Anharmonicity, the long free paths of sound waves, any electrons' heat and a film's interfaces are left out.", "known_error": "It failed its check, and can read far too low. For 17 films of silicon nitride, silicon and carbon at room temperature, it gave a median 0.7 of the measured value, and 0.4 to 1.0 for eight in ten. It told them apart no better than one constant does. Hydrogenated silicon came out at a third of the measured value, and a bulk diamond-like carbon at under a tenth. Three carbon films read 0.8 to 1.5 at room temperature, and 0.4 to 0.9 at 100 K.", "cautions": ["Some of these results are doubtful; see the notes after them."], "at_300_k_w_per_m_k": 1.49, "along_x_y_and_z_at_300_k_w_per_m_k": [1.36, 1.52, 1.59], "by_temperature_w_per_m_k": {"100 K": 0.478, "150 K": 0.818, "200 K": 1.1, "250 K": 1.32, "300 K": 1.49, "400 K": 1.71, "500 K": 1.85, "600 K": 1.93}, "notes_on_the_results": {"cautions": ["In this cell, halving or doubling the Gaussian changes the value at 100 K by 25%."]}}, "run_times": ["r²SCAN+rVV10 relaxation, perturbation theory and Allen–Feldman sums in our DFT code (102 atoms): 358 s on 16 vCPUs (AMD EPYC)."]}